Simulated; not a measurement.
{"formula": "GeS2", "space_group": "I4_1/acd", "property": "point defect", "of": {"defect": "interstitial Ge"}, "method": {"name": "HSE06 supercell at one k-point, with the atoms held where r²SCAN+rVV10 left them after a search in PBEsol, and corrected for its size", "program": "VASP 6.6.1, with our DFT code for the band gap and the permittivities, and pydefect 0.10.1 for the correction", "known_error": "This sort of defect wasn't checked systematically, but donors' levels deeper than 0.1 eV were 0.3 eV from measured ones on average, and anion vacancies' 0.5 eV."}, "notes": ["Charges from +4 to 0 were calculated, in a supercell of 48 atoms whose images lie 11.0 Å apart. There, at one mean-value k-point, away from Γ, VASP relaxed 22 defect structures with PBEsol, and then, with r²SCAN+rVV10, the best at each charge that the defect held. A relaxation stops, often at its first step in the second functional, once it is predicted to gain under 4 meV more in the first or 8 meV in the second, and that gain is counted. One that runs out of steps may have up to 50 meV left. The size correction (after Kumagai and Oba) uses a static permittivity of 6.4 to 6.8 by axis.", "Only its likeliest places were calculated, so a lower one may have been missed. Only the nearest neighbours are listed, so longer bonds may be left out.", "The remaining notes are on the crystal's structure and ground state.", "The gap in r²SCAN+rVV10 is typically 20 to 30% too narrow, by our tests."], "caution": "Some of these results are doubtful; see the notes after them.", "structure": {"origin_choice": 2, "cell": {"a": 11.046, "c": 18.837}, "sites": [["Ge", "32g", 0.0943, 0.1247, 0.3109], ["S", "16d", 0, 0.25, 0.0137], ["S", "16e", 0.2125, 0, 0.25], ["S", "32g", 0.0307, 0.0136, 0.8759]], "relaxed_in": "r²SCAN+rVV10", "starting_structure": "a calculated one from the Materials Project"}, "values": {"host_band_gap_eV": 3.36, "stable_charges": [2, 0], "further_charges_may_be_stable": true, "transition_levels": [{"charges": "+2/0", "above_valence_band_eV": 1.57, "below_conduction_band_eV": 1.79}]}, "ground_state": {"method": "r²SCAN+rVV10", "program": "our DFT code", "energy_above_hull_meV_per_atom": 0, "magnetic_order": "none"}, "notes_on_the_results": {"notes": ["VASP then ran HSE06 on four of the defect's structures and on the perfect cell, with the atoms held. Those are the states that were stable in r²SCAN or might become so, and the hybrid hasn't tested any other charge. The valence-band top is the perfect cell's highest level, moved by r²SCAN's step from its k-point to the true top, and the gap of 3.4 eV is HSE06's by our DFT code.", "As the Fermi level rises through the gap, the defect's charge goes from +2 to 0. (+2/0) lies 1.57 eV above the valence-band top and 1.79 eV below the conduction-band bottom. It takes more than one electron at once (negative U), and there the charge +1 lies 0.48 eV higher. No negative state was found to be stable in the gap.", "Counting from the valence-band top, the study from r²SCAN+rVV10's energies, in the same gap, has (+2/0) at 1.50 eV.", "At a charge of +2, it has 6 S at 2.69 to 2.89 Å and 2 Ge at 2.94 Å. At a charge of 0, it has 2 S at 2.33 to 2.53 Å and 1 Ge at 2.47 Å, and 3 S atoms have moved 0.7 to 0.9 Å off their sites.", "At a charge of +4, +2 and 0 at least one starting structure didn't settle, or rearranged the whole cell, and is left out. No run was made at a negative charge, since the search stops where PBEsol shows no level of the defect's own for more electrons, so such a state isn't ruled out.", "HSE06 often makes so wide a gap too narrow, by a few tenths of an eV or, in the widest, by over 2 eV, so levels may lie further from one edge or both than is given, and one just inside the true gap may be missed.", "Another form of this crystal is 2 meV per atom lower, so this one may be unstable to a distortion that this supercell can't hold."]}, "run_times": {"this_property": ["Our DFT code, r²SCAN single point (48 atoms, 2×2×2 k-mesh): 22 s on 4 vCPUs (AMD EPYC).", "Our DFT code, r²SCAN single point (48 atoms, 32 k-points): 20 s on 16 vCPUs (AMD EPYC).", "Our DFT code, r²SCAN single point with band energies, 4 runs (48 atoms): from 15 s (16 k-points, bands at 4 k-points) to 40 s (2×2×2 k-mesh, bands at 31 k-points) on 16 vCPUs (AMD EPYC), summing to 99 s.", "Our DFT code, HSE06 single point with band energies (48 atoms, 9 k-points, bands at 2 k-points): 3.8 min on 32 vCPUs (AMD EPYC).", "Our DFT code, r²SCAN DFPT Γ-point phonons, permittivity and Born charges with their ground state (48 atoms, 16 k-points, further k-points of its own for the field's response): 4.5 min on 16 vCPUs (AMD EPYC).", "pydefect, finite-size charge corrections, 23 runs: 2 to 4 s each on 4 vCPUs, summing to 57 s.", "Its runs, timed or not, include those on the perfect crystal, and the semilocal search for the defect's structures."]}}